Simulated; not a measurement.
{"formula": "KZn4As3", "space_group": "R-3m", "property": "refractive index and optical absorption", "method": {"name": "r²SCAN by independent particles, moved to HSE06's gap, without excitons, local fields, phonons or spin–orbit coupling", "program": "dft", "known_error": "In our tests on 54 crystals with direct gaps over 1.2 eV, it missed the refractive index measured below the gap by 3% on average, while Abbe numbers were about a quarter too high, and absorption near the edge was often only half the measured."}, "caution": "Some of these results are doubtful; see the notes after them.", "values": {"refractive_index_at_long_wavelengths": 3.32, "electronic_permittivity": 11.0, "refractive_index_at_589_nm": 4.08, "refractive_index_at_589_nm_by_polarisation": {"across c": 4.23, "along c": 3.85}, "birefringence_at_long_wavelengths": 0.3, "birefringence_at_589_nm": 0.38, "abbe_number": null, "onset_of_direct_absorption_at_1_per_μm_eV": 1.52, "onset_above_band_gap_eV": 0.83, "onset_of_direct_absorption_at_10_per_μm_eV": 1.9, "direct_absorption_at_589_nm_per_μm": 27, "efficiency_of_an_ideal_solar_cell_0.5_μm_thick_by_direct_absorption_percent": 14.4}, "structure": {"cell": {"a": 4.159, "c": 34.926}, "sites": [["K", "3a", 0, 0, 0], ["Zn", "6c", 0, 0, 0.1969], ["Zn", "6c", 0, 0, 0.4147], ["As", "3b", 0, 0, 0.5], ["As", "6c", 0, 0, 0.2666]], "relaxed_in": "r²SCAN", "starting_structure": "a calculated one from the Open Quantum Materials Database"}, "ground_state": {"method": "r²SCAN", "program": "dft", "energy_above_hull_meV_per_atom": 8, "magnetic_order": "none"}, "notes_on_the_results": {"notes": ["Every transition is moved up by 0.34 eV, which makes the least direct gap 0.68 eV, as in HSE06. That is also its band gap.", "The transition across r²SCAN's least direct gap, at Γ, is weak: its Kane energy 2|p|²/m is 0.92 eV, as a mean over polarisations (1.4 across c and 0.00 along c). That is summed over the 2 transitions within about 0.03 eV of the lowest. The first transition at that point whose mean Kane energy is 1 eV or more lies 0.82 eV higher.", "Direct absorption that is under 1 per μm, but can still matter in a thick piece, begins at the least direct gap of 0.68 eV.", "Some polarisation reaches 1 per μm at 1.50 eV, and at 1.85 eV all of them do, a spread of 0.35 eV. By axis, it is first reached at 1.50 eV across c and 1.85 eV along c.", "Up to 8 eV, the mean ε₂, smoothed by 0.1 eV, has peaks of 0.37 at 0.8 eV, 9.0 at 2.2 eV, 19 at 3.8 eV and 21 at 4.8 eV.", "Light of 589 nm lies above the direct gap, so the index there is the real part of a complex one, which we haven't tested and which can change fast with the wavelength. The mean index doesn't rise from 656 nm to 486, where it is 4.37 and 3.38, so it has no Abbe number.", "Sunlight (AM1.5G) offers 61.1 mA/cm² above the band gap of 0.68 eV, of which a film 500 nm thick on a mirror, with no reflection at its front, absorbs 39.5. With only the radiative loss of a perfect absorber with that gap, a film's efficiency would be 14.4%. That is as uncertain as the absorption near the edge.", "The shift exceeds the gap that it corrects, so the strength of the absorption near the edge is uncertain.", "Spin–orbit coupling, which is left out, narrows the least direct gap by 0.11 eV, and may move the onsets by as much.", "The onsets share the error of HSE06's gap. In our tests on 27 semiconductors to which it gave under 1 eV, HSE06 missed the measured gap by 0.2 eV on average.", "The remaining notes are on the crystal's structure and ground state.", "The crystal lies 8 meV per atom above another structure of this formula, one from our own calculations in space group Cmcm.", "In r²SCAN, a gap as narrow as this crystal's is often half the real one, or less."]}, "run_times": {"this_property": ["HSE06 single point with band energies (8 atoms, 100 k-points, bands at 3 k-points): 20 s on 16 vCPUs (AMD EPYC).", "r²SCAN single point with independent-particle optics (8 atoms, 196 k-points, 85 bands, k·p interpolation between the k-points): 19 s on 4 vCPUs (AMD EPYC).", "r²SCAN single point with independent-particle optics (8 atoms, 196 k-points, 1 k-point for the optics, 11 empty bands): 8 s on 4 vCPUs (AMD EPYC).", "Together these used 7.1 vCPU-minutes."]}}